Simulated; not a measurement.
{"formula": "AgInSe2", "space_group": "R3m", "property": "Seebeck coefficient against doping and temperature", "of": {"carriers": "electrons"}, "method": {"name": "Boltzmann equation at a constant relaxation time, on r²SCAN's bands with spin–orbit coupling and without rVV10", "program": "The DFT code and BoltzTraP2 26.3.1", "known_error": "In our tests on six undoped semimetals at 300 K, it had the wrong sign in four, and missed the measured coefficients by 9 to 177 μV/K. In later tests with the DFT code on ScAs and WSi₂, whose bands overlap by over 1 eV, it had the right signs, and missed their small coefficients by up to 7 μV/K. Our only test on a doped crystal whose bands overlap by over 0.1 eV in r²SCAN was Cu₃SbSe₄, which is really a semiconductor, and there it missed measured coefficients by up to 340 μV/K."}, "notes": ["BoltzTraP2 interpolated the bands from 574 k-points that symmetry leaves distinct, and misses further points near the edges by about 1 meV.", "Each mass is that of one parabolic band with as many electrons and the same conductivity or Seebeck coefficient. Those are of the electrons alone, and count the undoped crystal's own among them.", "The values without an axis are for grains of all orientations side by side.", "While one sign of carrier conducts, the coefficient depends on how the relaxation time changes with energy, and not on its length. The second set of values has scattering in proportion to the density of states, which in doped crystals missed measurements by more, nearly always falling short, and sometimes had the wrong sign. Among undoped semimetals it had the measured sign in CoSi, NbP, NbAs, TaAs and ScAs, but on r²SCAN's bands not in Fe₂VAl.", "Doping only moves the Fermi level in the static crystal's bands, which is crude at 10²¹ per cm³. Phonon drag and polarons are left out, and whether the crystal can be so doped or so heated isn't calculated.", "The remaining notes are on the crystal's structure and ground state.", "r²SCAN+rVV10 puts Cu's and Ag's filled d levels too high, so such a compound's gap is typically 0.6 to 1.1 eV too narrow, and can close."], "caution": "Some of these results are doubtful; see the notes after them.", "values": {"net_doping_per_cm3": [1e+18, 1e+19, 1e+20, 1e+21], "seebeck_coefficient_microvolt_per_K": {"300 K": [-32, -32, -38, -14], "600 K": [-25, -26, -33, -30], "900 K": [-17, -18, -25, -45]}, "seebeck_coefficient_with_scattering_by_density_of_states_microvolt_per_K": {"300 K": [-49, -50, -61, -12], "600 K": [-81, -82, -90, -28], "900 K": [-80, -80, -85, -36]}, "seebeck_coefficient_by_axis_microvolt_per_K": {"a": {"300 K": [-27, -28, -33, -15], "600 K": [-18, -19, -27, -29], "900 K": [-10, -10, -18, -42]}, "c": {"300 K": [-72, -73, -73, -12], "600 K": [-77, -77, -78, -30], "900 K": [-74, -75, -76, -58]}}, "conductivity_over_relaxation_time_1e18_per_ohm_m_s": {"300 K": [21, 21, 23, 50], "600 K": [26, 26, 27, 50], "900 K": [31, 31, 32, 50]}, "conductivity_over_relaxation_time_by_axis_1e18_per_ohm_m_s": {"a": {"300 K": [28, 28, 30, 64], "600 K": [34, 34, 36, 64], "900 K": [41, 41, 42, 64]}, "c": {"300 K": [6.7, 6.8, 7.9, 21], "600 K": [8.7, 8.8, 9.6, 21], "900 K": [11, 11, 11, 22]}}, "undoped_seebeck_coefficient_microvolt_per_K": {"300 K": -32, "600 K": -25, "900 K": -17}, "undoped_seebeck_coefficient_with_scattering_by_density_of_states_microvolt_per_K": {"300 K": -49, "600 K": -81, "900 K": -80}, "undoped_seebeck_coefficient_by_axis_microvolt_per_K": {"a": {"300 K": -27, "600 K": -18, "900 K": -10}, "c": {"300 K": -72, "600 K": -77, "900 K": -74}}, "undoped_conductivity_over_relaxation_time_1e18_per_ohm_m_s": {"300 K": 21, "600 K": 26, "900 K": 31}, "undoped_conductivity_over_relaxation_time_by_axis_1e18_per_ohm_m_s": {"a": {"300 K": 28, "600 K": 34, "900 K": 41}, "c": {"300 K": 6.7, "600 K": 8.7, "900 K": 11}}, "undoped_carriers_of_each_sign_per_cm3": {"300 K": 1.6e+20, "600 K": 2.4e+20, "900 K": 3.3e+20}, "fermi_level_above_the_conduction_band_bottom_eV": {"300 K": [0.06, 0.06, 0.08, 0.29], "600 K": [0.07, 0.07, 0.08, 0.3], "900 K": [0.07, 0.08, 0.09, 0.3]}, "conductivity_mass_in_electron_masses": {"300 K": [0.32, 0.33, 0.35, 0.57], "600 K": [0.41, 0.42, 0.43, 0.57], "900 K": [0.47, 0.47, 0.48, 0.59]}, "seebeck_mass_in_electron_masses": {"300 K": [1.2, 1.2, 1.2, 0.48], "600 K": [0.99, 0.99, 0.96, 0.53], "900 K": [0.85, 0.85, 0.83, 0.61]}, "highest_power_factor_over_relaxation_time_1e10_W_per_m_K2_s": {"300 K": 4.1, "600 K": 6.5, "900 K": 10}, "doping_at_that_power_factor_per_cm3": {"300 K": 3e+20, "600 K": 5e+20, "900 K": 1e+21}, "seebeck_coefficient_at_that_power_factor_microvolt_per_K": {"300 K": -40, "600 K": -43, "900 K": -45}, "overlap_of_these_bands_eV": 0.15}, "structure": {"cell": {"a": 4.316, "c": 20.672}, "sites": [["Ag", "3a", 0, 0, 0], ["In", "3a", 0, 0, 0.4814], ["Se", "3a", 0, 0, 0.36], ["Se", "3a", 0, 0, 0.8666]], "relaxed_in": "r²SCAN+rVV10", "starting_structure": "a calculated one from the Alexandria database"}, "ground_state": {"method": "r²SCAN+rVV10", "program": "dft", "energy_above_hull_meV_per_atom": 84, "magnetic_order": "none"}, "notes_on_the_results": {"notes": ["The undoped crystal's own electrons and holes change the coefficient by 10 μV/K or more up to 10²⁰ per cm³ at 300 K, up to 10²⁰ at 600 K and up to 10²⁰ at 900 K, and the second set's often at heavier doping and lower temperature too. Those values hang on the overlap, and on giving electrons and holes the same relaxation time. r²SCAN can close a real gap. HSE06 gives these bands no gap.", "The bands have an overlap of 0.15 eV, against an overlap of 0.20 eV without spin–orbit coupling. A narrow gap or an overlap can change much with the method, and these results with it.", "Within 0.3 eV of their bottom, the conduction bands have minima at a point near k = (0.01, 0.11, 0.18) (one valley). Here k is in the reciprocal axes of the conventional cell. Valleys with a barrier of under 15 meV between them count as one.", "If the real crystal has a gap, even HSE06 may leave it too narrow or closed, since the structure was relaxed without one, which can move the bonds that set it.", "The undoped values hang on the overlap, and the coefficient above all on the assumption that electrons and holes have the same relaxation time.", "The highest power factor is sought among the dopings of 10¹⁷ to 10²¹ per cm³ that give the coefficient the carriers' own sign, and leave the Fermi level within 0.5 eV of the overlap. At 900 K it is still rising at one of those limits. At 300, 600 and 900 K its coefficient is under 100 μV/K in size, so the carriers' own conduction of heat would leave a poor thermoelectric.", "The remaining notes are on the crystal's structure and ground state.", "The crystal lies 84 meV per atom above another structure of this formula, a measured one (COD 1509409) in space group I-42d."]}, "run_times": {"this_property": ["r²SCAN single point, 2 runs (4 atoms): 6 s (108 k-points) and 27 s (2,048 k-points) on 4 vCPUs (AMD EPYC).", "r²SCAN single point with band energies, 3 runs (4 atoms, 500 k-points): from 8 s (bands at 11 k-points) to 20 s (bands at 213 k-points) on 4 vCPUs (AMD EPYC), summing to 37 s.", "r²SCAN single point with band energies (4 atoms, 500 k-points, bands at 663 k-points): 13 s on 16 vCPUs (AMD EPYC).", "r²SCAN+SOC single point with band energies, 4 runs (4 atoms, 500 k-points): from 19 s (bands at 98 k-points) to 53 s (bands at 267 k-points) on 16 vCPUs (Intel Xeon), summing to 2.2 min.", "BoltzTraP2, band interpolation and Boltzmann transport (4 atoms, 8 bands, 574 irreducible k-points): 27 s on 4 vCPUs (AMD EPYC).", "BoltzTraP2, band interpolation and search for valleys (4 atoms, 8 bands, 574 irreducible k-points): 27 s on 4 vCPUs (AMD EPYC).", "Together these used 47 vCPU-minutes."]}}